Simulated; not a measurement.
{"formula": "Cs3Rb3Zn2O5", "space_group": "Cm", "property": "refractive index and optical absorption", "method": {"name": "r²SCAN by independent particles, moved to HSE06's gap, without excitons, local fields, phonons or spin–orbit coupling", "program": "dft", "known_error": "In our tests on 54 crystals with direct gaps over 1.2 eV, it missed the refractive index measured below the gap by 3% on average, while Abbe numbers were about a quarter too high, and absorption near the edge was often only half the measured."}, "notes": ["The onsets share the error of HSE06's gap. In our tests on 31 oxides and halides of Zn, Cd, Ga, In, Ge, Sn or Sb, HSE06's gap was nearly always narrower than the measured one, by 0.55 eV on average.", "The remaining notes are on the crystal's structure and ground state.", "The gap of an oxide of Zn, Cd, In or tetravalent Sn in r²SCAN is often half the real one."], "structure": {"cell": {"a": 7.328, "b": 12.079, "c": 7.036, "beta": 95.5}, "sites": [["Cs", "2a", 0, 0, 0], ["Cs", "4b", 0.1271, 0.2932, 0.7899], ["Rb", "2a", 0.27, 0, 0.6112], ["Rb", "4b", 0.1372, 0.2673, 0.2987], ["Zn", "2a", 0.4275, 0, 0.144], ["Zn", "2a", 0.8294, 0, 0.4883], ["O", "2a", 0.5769, 0, 0.3835], ["O", "4b", 0.3342, 0.1337, 0.0355], ["O", "4b", 0.4459, 0.3647, 0.5489]], "relaxed_in": "r²SCAN", "starting_structure": "a calculated one from the Open Quantum Materials Database"}, "values": {"refractive_index_at_long_wavelengths": 1.8, "electronic_permittivity": 3.22, "refractive_index_at_589_nm": 1.85, "refractive_index_at_589_nm_by_polarisation": {"at 33° from c": 1.8, "along b": 1.87, "at 38° from a": 1.88}, "birefringence_at_long_wavelengths": 0.062, "birefringence_at_589_nm": 0.085, "abbe_number": 18, "onset_of_direct_absorption_at_1_per_μm_eV": 3.19, "onset_above_band_gap_eV": 0.15, "onset_of_direct_absorption_at_10_per_μm_eV": 4.0, "direct_absorption_at_589_nm_per_μm": 0, "efficiency_of_an_ideal_solar_cell_0.5_μm_thick_by_direct_absorption_percent": 2.7}, "ground_state": {"method": "r²SCAN", "program": "dft", "energy_above_hull_meV_per_atom": 14, "magnetic_order": "none"}, "notes_on_the_results": {"notes": ["Every transition is moved up by 0.92 eV, which makes the least direct gap 3.17 eV, as in HSE06. The band gap in HSE06 is 3.05 eV, and without phonons nothing is absorbed between the two.", "The transition across r²SCAN's least direct gap, at Γ, is allowed: its Kane energy 2|p|²/m is 1.37 eV, as a mean over polarisations. That is summed over the 2 transitions within about 0.03 eV of the lowest.", "Some polarisation reaches 1 per μm at 3.17 eV, and at 3.94 eV all of them do, a spread of 0.77 eV. The first polarisation lies at 39° from a and the last at 37° from c, 87° apart.", "Up to 10 eV, the mean ε₂, smoothed by 0.1 eV, has peaks of 0.99 at 4.1 eV, 2.8 at 5.9 eV and 2.9 at 6.6 eV.", "Sunlight (AM1.5G) offers 1.6 mA/cm² above the band gap of 3.05 eV, of which a film 500 nm thick on a mirror, with no reflection at its front, absorbs 1.1 by direct transitions. With only the radiative loss of a perfect absorber with that gap, a film's efficiency would be 2.7%."]}, "run_times": {"this_property": ["HSE06 single point with band energies (13 atoms, 36 k-points, bands at 4 k-points): 50 s on 16 vCPUs (Intel Xeon).", "r²SCAN single point with independent-particle optics (13 atoms, 60 k-points, 30-point k-mesh for the optics, 112 bands, k·p interpolation between the k-points): 97 s on 4 vCPUs (Intel Xeon).", "r²SCAN single point with independent-particle optics (13 atoms, 60 k-points, 1 k-point for the optics, 23 empty bands): 36 s on 4 vCPUs (Intel Xeon).", "Together these used 22 vCPU-minutes."]}}